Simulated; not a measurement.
{"formula": "CoPS", "space_group": "Pbca", "property": "Seebeck coefficient against doping and temperature", "of": {"carriers": "electrons"}, "method": {"name": "Boltzmann equation at a constant relaxation time, on r²SCAN's bands with spin–orbit coupling", "program": "The DFT code and BoltzTraP2 26.3.1", "known_error": "In our only tests with gaps over 1 eV in r²SCAN, on three oxides and TiCoSb, whose gaps reach 2.2 eV, it fell short of all 14 measured coefficients, typically by a third. Our checks add no k-points between the lines that a note describes, so a value can occasionally be off by several times what they show, above all where many bands cross near an edge, as in a supercell."}, "notes": ["Each mass is that of one parabolic band with as many electrons and the same conductivity or Seebeck coefficient. Those are of the electrons alone, and count the undoped crystal's own among them.", "The values without an axis are for grains of all orientations side by side.", "While one sign of carrier conducts, the coefficient depends on how the relaxation time changes with energy, and not on its length. The second set of values has scattering in proportion to the density of states, which in doped crystals missed measurements by more, nearly always falling short, and sometimes had the wrong sign.", "Doping only moves the Fermi level in the static crystal's bands, which is crude at 10²¹ per cm³. Phonon drag and polarons are left out, and whether the crystal can be so doped or so heated isn't calculated.", "The remaining notes are on the crystal's structure and ground state.", "The gap in r²SCAN is typically 20 to 30% too narrow, by our tests."], "caution": "Some of these results are doubtful; see the notes after them.", "structure": {"cell": {"a": 5.404, "b": 5.462, "c": 10.826}, "sites": [["Co", "8c", 0.0051, 0.1845, 0.1256], ["P", "8c", 0.1204, 0.6862, 0.5684], ["S", "8c", 0.1156, 0.0767, 0.3233]], "relaxed_in": "r²SCAN", "starting_structure": "a guess, made by putting other elements into another crystal's structure, and relaxing or resizing it with learned potentials"}, "values": {"net_doping_per_cm3": [1e+18, 1e+19, 1e+20, 1e+21], "seebeck_coefficient_microvolt_per_K": {"300 K": [-620, -422, -234, -112], "600 K": [-751, -553, -358, -186], "900 K": [-671, -612, -417, -228]}, "seebeck_coefficient_with_scattering_by_density_of_states_microvolt_per_K": {"300 K": [-563, -365, -173, -20], "600 K": [-648, -450, -255, -85], "900 K": [-437, -512, -319, -138]}, "seebeck_coefficient_by_axis_microvolt_per_K": {"a": {"300 K": [-651, -453, -267, -136], "600 K": [-786, -587, -391, -206], "900 K": [-707, -636, -439, -245]}, "b": {"300 K": [-602, -405, -214, -82], "600 K": [-714, -516, -321, -155], "900 K": [-587, -582, -388, -204]}, "c": {"300 K": [null, null, null, null], "600 K": [-776, -577, -382, null], "900 K": [-735, -627, -430, -236]}}, "conductivity_over_relaxation_time_1e18_per_ohm_m_s": {"300 K": [0.016, 0.16, 1.6, 18], "600 K": [0.016, 0.16, 1.6, 16], "900 K": [0.016, 0.14, 1.4, 13]}, "conductivity_over_relaxation_time_by_axis_1e18_per_ohm_m_s": {"a": {"300 K": [0.0075, 0.075, 0.81, 12], "600 K": [0.01, 0.1, 1.0, 11], "900 K": [0.012, 0.1, 1.0, 10]}, "b": {"300 K": [0.026, 0.26, 2.6, 21], "600 K": [0.021, 0.21, 2.1, 17], "900 K": [0.018, 0.16, 1.5, 14]}, "c": {"300 K": [null, null, null, null], "600 K": [0.017, 0.17, 1.7, null], "900 K": [0.018, 0.16, 1.6, 16]}}, "undoped_seebeck_coefficient_microvolt_per_K": {"600 K": 397, "900 K": 196}, "undoped_seebeck_coefficient_with_scattering_by_density_of_states_microvolt_per_K": {"600 K": 715, "900 K": 462}, "undoped_seebeck_coefficient_by_axis_microvolt_per_K": {"a": {"600 K": 393, "900 K": 137}, "b": {"600 K": 526, "900 K": 355}, "c": {"600 K": null, "900 K": null}}, "undoped_conductivity_over_relaxation_time_1e18_per_ohm_m_s": {"600 K": 9.4e-05, "900 K": 0.0088}, "undoped_conductivity_over_relaxation_time_by_axis_1e18_per_ohm_m_s": {"a": {"600 K": 6e-05, "900 K": 0.006}, "b": {"600 K": 0.00014, "900 K": 0.013}, "c": {"600 K": 7.7e-05, "900 K": 0.0077}}, "undoped_carriers_of_each_sign_per_cm3": {"600 K": 1900000000000000.0, "900 K": 2.3e+17}, "fermi_level_above_the_conduction_band_bottom_eV": {"300 K": [-0.12, -0.06, 0.01, 0.13], "600 K": [-0.3, -0.18, -0.06, 0.09], "900 K": [-0.51, -0.34, -0.16, 0.04]}, "conductivity_mass_in_electron_masses": {"300 K": [1.8, 1.8, 1.7, 1.6], "600 K": [1.8, 1.8, 1.8, 1.8], "900 K": [2.0, 2.0, 2.0, 2.1]}, "seebeck_mass_in_electron_masses": {"300 K": [2.7, 2.7, 2.8, 4.1], "600 K": [3.7, 3.7, 3.7, 4.2], "900 K": [3.9, 3.9, 4.0, 4.1]}, "highest_power_factor_over_relaxation_time_1e10_W_per_m_K2_s": {"300 K": 22, "600 K": 54, "900 K": 69}, "doping_at_that_power_factor_per_cm3": {"300 K": 1e+21, "600 K": 1e+21, "900 K": 1e+21}, "seebeck_coefficient_at_that_power_factor_microvolt_per_K": {"300 K": -112, "600 K": -186, "900 K": -228}, "gap_of_these_bands_eV": 1.21}, "ground_state": {"method": "r²SCAN", "program": "dft", "energy_above_hull_meV_per_atom": 0, "magnetic_order": "none"}, "notes_on_the_results": {"notes": ["The undoped crystal's own electrons and holes change the coefficient by 10 μV/K or more up to 10¹⁸ per cm³ at 900 K, and the second set's often at heavier doping and lower temperature too. Those values hang on the gap, and on giving electrons and holes the same relaxation time. r²SCAN usually makes a gap too narrow. HSE06 gives these bands a gap of 1.88 eV.", "The bands have a gap of 1.21 eV, against a gap of 1.21 eV without spin–orbit coupling.", "Within 0.3 eV of their bottom, the conduction bands have minima at Γ (one valley), at a point near k = (0.43, 0.38, 0) (4 valleys, 0.09 eV higher), at a point near k = (0, 0.12, 0) (2 valleys, 0.13 eV higher), at a point near k = (0.5, 0.38, 0) (2 valleys, 0.16 eV higher) and further off at other points. Here k is in the reciprocal axes of the conventional cell. Valleys with a barrier of under 15 meV between them count as one. Where two bands cross, the interpolation can make the crossing look like a valley.", "The sums count the calculated bands' states within 1.2 eV of the band edges, with BoltzTraP2's limit on the Fermi function's argument (fd._FD_XMAX) set to 60. For the second set, our script finds the mean squared velocity at each energy in bins of 0.005 meV, on up to eight randomly shifted k-meshes.", "BoltzTraP2 interpolated the bands from 661 k-points that symmetry leaves distinct, and misses further points near the edges by about 2 meV. The crystal's lattice planes lie up to 10.8 Å apart, so each k-point near a band edge was put on a line of 12 across the zone, at right angles to those planes. As a check, the sums were repeated with lines of half as many, and with a Fourier series that is smoother from one line to the next, each time with other random shifts. That changes the given tables of Seebeck coefficients and conductivities by 5% or less, with a coefficient's size taken as at least 86 μV/K and at most 500. Any that it changes by over 5%, or doesn't give, is null, as is an axis's coefficient wherever its conductivity is. So is any mass or power factor that rests on one, or itself changes by over 10%, or whose best doping isn't settled.", "The undoped values hang on the gap, and the coefficient above all on the assumption that electrons and holes have the same relaxation time. At 600 K they hold only for a perfect crystal, since a real one's defects can outnumber so few carriers. At 300 K so few carriers cross the gap that they aren't given.", "The highest power factor is sought among the dopings of 10¹⁷ to 10²¹ per cm³ that give the coefficient the carriers' own sign, and leave the Fermi level within 0.5 eV of the gap. At 300, 600 and 900 K it is still rising at one of those limits."]}, "run_times": {"this_property": ["r²SCAN+SOC single point with band energies, 4 runs (24 atoms, 36 k-points): from 50 s (bands at 36 k-points) to 2.3 min (bands at 91 k-points) on 16 vCPUs, summing to 6.3 min.", "r²SCAN+SOC single point with band energies, 3 runs (24 atoms, 36 k-points): from 65 s (bands at 124 k-points) to 3.1 min (bands at 125 k-points) on 16 vCPUs (Intel Xeon), summing to 6.1 min.", "BoltzTraP2, band interpolation and Boltzmann transport, 3 runs (24 atoms, 28 bands): from 29 s (661 irreducible k-points) to 32 s (500 irreducible k-points) on 4 vCPUs (AMD EPYC), summing to 93 s.", "BoltzTraP2, band interpolation and search for valleys (24 atoms, 28 bands, 294 irreducible k-points): 2 s on 4 vCPUs (AMD EPYC).", "Together these used 3.4 vCPU-hours."]}}